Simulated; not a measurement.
{"formula": "Cu2Ga2Se3S", "space_group": "C2", "property": "point defect", "of": {"defect": "Se on S's site"}, "method": {"name": "HSE06 supercell at one k-point, with the atoms held where r²SCAN left them after a search in PBEsol, and corrected for its size", "program": "VASP 6.6.1, with our DFT code for the band gap and the permittivities, and pydefect 0.10.1 for the correction", "known_error": "This sort of defect wasn't checked systematically, but donors' levels deeper than 0.1 eV were 0.3 eV from measured ones on average, and anion vacancies' 0.5 eV."}, "notes": ["Charges from +2 to −2 were calculated, in a supercell of 48 atoms whose images lie 10.3 Å apart. There, at one mean-value k-point, away from Γ, VASP relaxed 13 defect structures with PBEsol, and then, with r²SCAN, the best at each charge that the defect held. A relaxation stops, often at its first step in the second functional, once it is predicted to gain under 4 meV more in the first or 8 meV in the second, and that gain is counted. One that runs out of steps may have up to 50 meV left. The size correction (after Kumagai and Oba) uses a static permittivity of 11.0 to 11.8 by axis.", "VASP then ran HSE06 on one of the defect's structures and on the perfect cell, with the atoms held. Those are the states that were stable in r²SCAN or might become so, and the hybrid hasn't tested any other charge. The valence-band top is the perfect cell's highest level, moved by r²SCAN's step from its k-point to the true top, and the gap of 1.5 eV is HSE06's by our DFT code.", "An electron that might trap itself beside it wasn't sought. Only the nearest neighbours are listed, so longer bonds may be left out.", "The remaining notes are on the crystal's structure and ground state.", "r²SCAN puts Cu's and Ag's filled d levels too high, so such a compound's gap is typically 0.6 to 1.1 eV too narrow, and can close."], "structure": {"cell": {"a": 12.236, "b": 5.542, "c": 5.526, "beta": 116.53}, "sites": [["Cu", "4c", 0.1177, 0, 0.8518], ["Ga", "4c", 0.1232, 0.4804, 0.3787], ["Se", "2a", 0, 0.7396, 0], ["Se", "4c", 0.2502, 0.735, 0.7568], ["S", "2b", 0, 0.2409, 0.5]], "relaxed_in": "r²SCAN", "starting_structure": "a calculated one from the Open Quantum Materials Database"}, "values": {"host_band_gap_eV": 1.54, "stable_charges": [0], "transition_levels": []}, "ground_state": {"method": "r²SCAN", "program": "our DFT code", "energy_above_hull_meV_per_atom": 4, "magnetic_order": "none"}, "notes_on_the_results": {"notes": ["The defect is neutral at every Fermi level, with no level found in the gap. No positive state was found to be stable in the gap. No negative state was found to be stable in the gap.", "Counting from the valence-band top, the study from r²SCAN's energies, in the same gap, has no level in the gap.", "At a charge of 0, it has 2 Cu at 2.39 Å and 2 Ga at 2.41 Å, where S had 2 Cu at 2.27 Å and 2 Ga at 2.32 Å."]}, "run_times": {"this_property": ["Our DFT code, r²SCAN single point (8 atoms, 60 k-points): 14 s on 4 vCPUs (AMD EPYC).", "Our DFT code, HSE06 single point (8 atoms, 5×5×5 k-mesh): 1.7 min on 16 vCPUs (AMD EPYC).", "Our DFT code, r²SCAN single point with band energies (8 atoms, 135 k-points, bands at 4 k-points): 16 s on 4 vCPUs (AMD EPYC).", "Our DFT code, r²SCAN DFPT Γ-point phonons, permittivity and Born charges with their ground state (8 atoms, 245 k-points, further k-points of its own for the field's response): 2.4 min on 16 vCPUs (AMD EPYC).", "pydefect, finite-size charge corrections, 12 runs: 1 to 3 s each on 4 vCPUs (AMD EPYC), summing to 27 s.", "Its runs, timed or not, include those on the perfect crystal, and the semilocal search for the defect's structures."]}}